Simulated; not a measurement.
{"formula": "CsCeZn2Br8", "space_group": "R-3", "property": "band gap", "method": {"name": "HSE06, without phonons or spin–orbit coupling", "program": "dft", "known_error": "We have no test on such magnets, and in our tests on 44 magnetic insulators of 3d metals HSE06 missed the measured gap by 0.7 eV on average."}, "notes": ["The least direct gap is taken within one spin.", "HSE06's band edges were sought on its k-mesh, at points where the ground state's bands lie at or near their edges, and where its own levels pointed to a narrower gap. So a place that symmetry doesn't fix is usually taken from those bands, and is only rough.", "Coordinates of k are in the reciprocal axes of the conventional cell.", "The remaining notes are on the crystal's structure and ground state.", "r²SCAN+U can choose the wrong magnetic order, or give one to a crystal that really has none."], "caution": "The crystal's structure or ground state is in some doubt; see the notes after the results.", "values": {"band_gap_eV": 4.2, "gap_type": "between opposite spins", "valence_top_at": "near k = (0.2, 0.4, 1)", "conduction_bottom_at": "zone-boundary point k = (0.5, 0, 0.5)", "least_direct_gap_eV": 4.22, "least_direct_gap_at": "near k = (0.2, 0.4, 1)", "sizes_of_the_largest_moments_within_atomic_spheres_μB": {"Ce": 0.99}}, "structure": {"cell": {"a": 6.902, "c": 30.203}, "sites": [["Cs", "3a", 0, 0, 0], ["Ce", "3b", 0, 0, 0.5], ["Zn", "6c", 0, 0, 0.2526], ["Br", "6c", 0, 0, 0.3295], ["Br", "18f", 0.0049, 0.3479, 0.5566]], "relaxed_in": "r²SCAN+U (U = 1 eV on Ce)", "starting_structure": "a calculated one from the Alexandria database"}, "ground_state": {"method": "r²SCAN+U", "program": "dft", "energy_above_hull_meV_per_atom": 37, "band_gap_eV": 2.13, "magnetic_order": "ferromagnetic", "kind_of_order_is_decided_in_this_method": false}, "notes_on_the_results": {"notes": ["The valence top is in the minority spin, and the conduction bottom in the other.", "The remaining notes are on the crystal's structure and ground state.", "The magnetic order is undecided, since the lowest states are too close to rank with confidence."]}, "run_times": {"this_property": ["HSE06 single point with band energies (12 atoms, 25 k-points, bands at 3 k-points, spin-polarised): 8.4 min on 16 vCPUs (Intel Xeon)."]}}